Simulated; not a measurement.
{"formula": "Cs3LiCo2Br8", "space_group": "P-3m1", "property": "Bader charges", "method": {"name": "r²SCAN+U+rVV10 (U = 2.3 eV on Co), with Bader's analysis of the density", "program": "our DFT code", "known_error": "In our tests on over 100 crystals, our DFT code's and VASP's mean charges of an element differed by 0.01 e in the median, and by about 0.3 e at most, in perchlorates, where our DFT code's match a calculation with all the electrons."}, "notes": ["A Bader charge is not an oxidation state: in a salt it's usually smaller, and in an alloy it also counts how the atoms share the space.", "Our own script averages the atoms' charges, and gives any maximum of the density on a bond between two like atoms of a non-metal or metalloid to those atoms.", "The remaining notes are on the crystal's structure and ground state.", "In our tests on five chlorides and bromides, the gap in r²SCAN with a U was up to 1.5 eV too narrow.", "r²SCAN+U+rVV10 can choose the wrong magnetic order, or give one to a crystal that really has none."], "values": {"mean_charges_e": {"Cs": 0.86, "Li": 0.92, "Co": 1.08, "Br": -0.71}, "mean_basin_volumes_Å3": {"Cs": 39.4, "Li": 4.0, "Co": 13.8, "Br": 41.2}}, "structure": {"cell": {"a": 7.52, "c": 9.782}, "sites": [["Cs", "1a", 0, 0, 0], ["Cs", "2d", "1/3", "2/3", 0.3682], ["Li", "1b", 0, 0, 0.5], ["Co", "2d", "1/3", "2/3", 0.7745], ["Br", "2d", "1/3", "2/3", 1.0161], ["Br", "6i", 0.1623, 0.8377, 0.6779]], "relaxed_in": "r²SCAN+U+rVV10 (U = 2.3 eV on Co)", "starting_structure": "a calculated one from the Alexandria database"}, "ground_state": {"method": "r²SCAN+U+rVV10", "program": "our DFT code", "energy_above_hull_meV_per_atom": 30, "magnetic_order": "antiferromagnetic"}, "run_times": {"this_property": ["Our DFT code, r²SCAN+U+rVV10 single point with Bader charges (28 atoms, 72 k-points, spin-polarised): 2.2 min on 16 vCPUs (Intel Xeon)."]}}